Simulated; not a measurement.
{"formula": "Rb2LiFeF6", "space_group": "Fm-3m", "property": "magnetic ordering temperature, exchange couplings and magnons", "method": {"name": "r²SCAN+U (U = 2.5 eV on Fe) fit to collinear orders' energies, with a classical Monte Carlo", "program": "The DFT code and UppASD 6.0.2", "known_error": "On oxides and fluorides with a U it was mostly too low, and came within a quarter of the measured ordering temperature for 7 of 9 in our first test but only 1 of 11 in a second, where it gave 0.1 to 2 times the measured one, and it was far too high for a ferromagnetic iodide."}, "notes": ["These values belong to the calculated collinear order, which may well not be the real one, and another order would have others.", "The couplings are from the energies of collinear orders, with the relaxed crystal held. 10 runs were made, in cells of up to 40 atoms. The k-meshes have 16 to 36 points.", "The model leaves out anisotropy, which can hold a collinear order against a small gain.", "The Curie–Weiss temperature is much rougher than an ordering temperature, and can have the wrong sign where couplings compete.", "A coupling's neighbours are the number of such pairs that an atom of its first site has, on average.", "With the same couplings, quantum spins S would have mean-field and Curie–Weiss temperatures (S + 1)/S times as large as these classical ones.", "With a U the couplings and magnons may still be too strong. Classical spins order too low, which can hide that in the temperature.", "The remaining notes are on the crystal's structure and ground state.", "In our tests on five chlorides and bromides, the gap in r²SCAN with a U was up to 1.5 eV too narrow. We have tested no fluoride, whose gap may be several eV too narrow.", "r²SCAN+U can choose the wrong magnetic order, or give one to a crystal that really has none."], "caution": "Some of these results are doubtful; see the notes after them.", "values": {"neel_temperature_K": null, "mean_field_temperature_K": null, "curie_weiss_temperature_K": -6.5, "model_keeps_the_order": false, "magnon_bandwidth_meV": null, "mean_spins_with_what_they_induce_μB": {"Fe": 5.0}, "chief_couplings": [{"pair": "Fe–Fe", "distance_Å": 5.8, "neighbours": 12, "spins": "67% opposed", "J_meV": -0.14}, {"pair": "Fe–Fe", "distance_Å": 8.2, "neighbours": 6, "spins": "parallel", "J_meV": 0.0}]}, "structure": {"cell": {"a": 8.202}, "sites": [["Rb", "8c", 0.25, 0.25, 0.25], ["Li", "4a", 0, 0, 0], ["Fe", "4b", 0.5, 0.5, 0.5], ["F", "24e", 0.2614, 0, 0]], "relaxed_in": "r²SCAN+U (U = 2.5 eV on Fe)", "starting_structure": "a calculated one from the Materials Cloud three-dimensional crystals database, as copied in the data set Massive Atomic Diversity"}, "ground_state": {"method": "r²SCAN+U", "program": "dft", "energy_above_hull_meV_per_atom": 0, "magnetic_order": "antiferromagnetic"}, "notes_on_the_results": {"notes": ["They are fitted to E = −Σ J e·e over pairs of unit vectors, so a positive J favours parallel spins. There are 2 couplings, out to 8.2 Å, which take in those of longer bonds. The fit misses the energies by 0.00 meV per spin, where those energies span 1.1 meV per spin.", "All of one atom's couplings add up to: Fe +0.54 meV. In such a sum each counts as positive where it favours this order. In the model, parallel spins lie 1.1 meV per spin above this order, with the structure held.", "Cooled in UppASD, the model ends in another collinear order, 0.01 meV per spin below this order. That gain is 2.0% of the cooled state's energy. In that state the Fe–Fe pairs at 5.80 Å that are opposed in this order have a mean cosine of −0.50, and the Fe–Fe pairs at 5.80 Å that are parallel in this order have a mean cosine of 0.00.", "In a classical Monte Carlo (UppASD) the cooled state orders at 0.72 K, against 2.1 K in mean field. Since that state isn't the collinear order that was calculated, neither of its temperatures is given as a value."]}, "run_times": {"this_property": ["r²SCAN+U single point, 8 runs (spin-polarised): from 10 s (20 atoms, 32 k-points) to 38 s (40 atoms, 16 k-points) on 4 vCPUs (AMD EPYC), summing to 2.8 min.", "r²SCAN+U single point, 2 runs (40 atoms, 16 k-points, spin-polarised): 9 to 10 s each on 16 vCPUs (AMD EPYC).", "UppASD, classical Heisenberg Monte Carlo temperature scan with the model's ground state (2 spins and 18 couplings per cell, supercells of some thousands of spins): 22 s on 16 vCPUs (Intel Xeon).", "Together these used 22 vCPU-minutes."]}}